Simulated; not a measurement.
{"formula": "Hf1.25Sc3.75Ga3", "space_group": "P6_3/mcm", "property": "random alloy", "of": {"alloy": "(Hf1-xScx)5Ga3", "x": 0.75}, "method": {"name": "r²SCAN on a special quasirandom cell of 64 atoms, at 0 K and without the entropy of mixing", "program": "The DFT code, and icet 4.0 for the arrangement", "known_error": "We have no test on such alloys, and in our tests on eight alloys of two metals, the mixing energy missed the measured or fitted one by 17 meV per atom on average, and by 48 in Cu–Au."}, "notes": ["Hf is spread evenly over 2 kinds of site, though real atoms may prefer one."], "structure": {"cell": {"a": 7.993, "c": 5.922}, "sites": [[{"Hf": 0.25, "Sc": 0.75}, "4d", "1/3", "2/3", 0], [{"Hf": 0.25, "Sc": 0.75}, "6g", 0.2388, 0, 0.25], ["Ga", "6g", 0.5998, 0, 0.25]], "relaxed_in": "r²SCAN", "starting_structure": "one between the relaxed Hf5Ga3 and Sc5Ga3, both begun in the structure of Hf5Ga3, which is a measured one from the Crystallography Open Database"}, "values": {"mixing_energy_meV_per_atom": 2.1, "interaction_parameter_eV_per_shared_site": 0.018, "formation_energy_eV_per_atom": -0.566, "net_spin_moment_μB_per_atom": 0.0, "density_g_per_cm3": 6.09, "volume_Å3_per_atom": 20.48, "volume_above_vegards_law_percent": -0.6}, "ground_state": {"method": "r²SCAN", "program": "dft", "energy_above_hull_meV_per_atom": 23}, "notes_on_the_results": {"notes": ["By a learned potential, Sc5Ga3 would distort in this structure and gain 8 meV per atom. Its energy and volume leave that out, while the alloy's cell was free to distort, so the mixing energy may be too low, and the departure from Vegard's law may be the distortion's.", "Among measured and predicted phases the hull is of Sc3Ga2 (I4/mcm), Hf2Ga (I4/mcm) and Hf, and lies 21 meV per atom below the end members in this structure, from which the mixing energy is taken.", "The mixing energy takes the end members on the cell's own k-points, and would be 2.1 meV per atom with them on their usual meshes. In our tests on small cells of metals, the k-points left errors of up to 4 meV per atom in the mixing energy.", "The cell's spins were started in the ferromagnetic order that was found for Hf5Ga3. No other start was tried, so a lower state may exist, and a real alloy's spins may be disordered. The mixing energy is taken from each end member's own lowest state, which for Sc5Ga3 has no moments.", "The structure is the supercell's average, in Hf5Ga3's symmetry, and the atoms lie up to 0.31 Å from its sites. A learned potential took the relaxation's first steps, and DFT finished it.", "The formation energy is relative to hcp Hf, hcp Sc (ferromagnetic in r²SCAN, unlike the real metal; the moments lower that metal by about 40 meV per Sc atom) and α-Ga."]}, "run_times": {"this_property": ["r²SCAN single point, 7 runs (16 atoms): from 20 s (150 k-points, light settings) to 64 s (150 k-points, spin-polarised, light settings) on 4 vCPUs (AMD EPYC), summing to 5.1 min.", "r²SCAN single point, 22 runs: from 14 s (16 atoms, 150 k-points, spin-polarised, light settings) to 4.1 min (32 atoms, 108 k-points, spin-polarised, light settings) on 16 vCPUs (AMD EPYC), summing to 30 min.", "r²SCAN relaxation, 3 runs (4 steps): from 12 s (16 atoms, 175 k-points) to 5.0 min (32 atoms, 216 k-points, spin-polarised) on 16 vCPUs (AMD EPYC), summing to 6.9 min.", "r²SCAN single point with band energies (16 atoms, 432 k-points, bands at 96 k-points, spin-polarised): 70 s on 16 vCPUs (AMD EPYC).", "r²SCAN single point with density of states (16 atoms, 80 k-points, 640-point k-mesh for the density of states, spin-polarised): 22 s on 16 vCPUs (AMD EPYC).", "r²SCAN+SOC single point with density of states, 3 runs (16 atoms, 80 k-points, 640-point k-mesh for the density of states): 7.7 to 19 min each on 16 vCPUs (AMD EPYC), summing to 35 min.", "The learned potential PET-MAD, first guess at the structure, which DFT may not use (16 atoms): 14 s on 4 vCPUs (AMD EPYC).", "r²SCAN single point, 9 runs (16 atoms): from 22 s (150 k-points, light settings) to 2.1 min (150 k-points, spin-polarised, light settings) on 4 vCPUs (Intel Xeon), summing to 7.5 min.", "r²SCAN single point, 12 runs: from 19 s (16 atoms, 150 k-points, spin-polarised, light settings) to 40 min (64 atoms, 84 k-points, spin-polarised) on 16 vCPUs (Intel Xeon), summing to 60 min.", "r²SCAN relaxation, 3 runs (spin-polarised): from 38 s (16 atoms, 150 k-points, 5 steps) to 46 min (64 atoms, 40 k-points, 6 steps) on 16 vCPUs (Intel Xeon), summing to 48 min.", "r²SCAN single point with band energies (16 atoms, 175 k-points, bands at 78 k-points): 17 s on 16 vCPUs (Intel Xeon).", "The learned potential PET-OMat, relaxations of the shaken end members, with the choice of their supercell (64 atoms): 31 s on 4 vCPUs (Intel Xeon).", "icet and the learned potential PET-OMat, search for a special quasirandom structure, and its relaxation to start DFT from (64 atoms): 40 s on 4 vCPUs (Intel Xeon).", "r²SCAN relaxation, unconverged (64 atoms, 40 k-points, spin-polarised, 6 steps): 2.2 h on 16 vCPUs (Intel Xeon).", "Together these used 85 vCPU-hours.", "Of these, the runs added for a random alloy's supercell (methods run: r²SCAN, a learned potential) used 75 vCPU-hours.", "A calculation may also rest on runs that weren't added for it.", "Its runs, timed or not, include those on its pure end members."]}}